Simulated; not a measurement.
{"formula": "RbAgSeO4", "space_group": "P6_3", "property": "Bader charges", "method": {"name": "r²SCAN, with Bader's analysis of the density", "program": "our DFT code", "known_error": "In our tests on over 100 crystals, our DFT code's and VASP's mean charges of an element differed by 0.01 e in the median, and by about 0.3 e at most, in perchlorates, where our DFT code's match a calculation with all the electrons."}, "notes": ["A Bader charge is not an oxidation state: in a salt it's usually smaller, and in an alloy it also counts how the atoms share the space.", "Our own script averages the atoms' charges, and gives any maximum of the density on a bond between two like atoms of a non-metal or metalloid to those atoms.", "The remaining notes are on the crystal's structure and ground state.", "r²SCAN puts Cu's and Ag's filled d levels too high, so such a compound's gap is typically 0.8 to 1.5 eV too narrow, and can close."], "structure": {"cell": {"a": 5.656, "c": 9.508}, "sites": [["Rb", "2a", 0, 0, 0], ["Ag", "2b", "1/3", "2/3", 0.2231], ["Se", "2b", "1/3", "2/3", 0.7974], ["O", "2b", "1/3", "2/3", 0.9702], ["O", "6c", 0.0885, 0.7214, 0.7396]], "relaxed_in": "r²SCAN", "starting_structure": "a calculated one, made by putting other elements into a structure from the Materials Project or the Crystallography Open Database and relaxing it with the learned potential PET-OMat"}, "values": {"mean_charges_e": {"Rb": 0.9, "Ag": 0.7, "Se": 2.91, "O": -1.13}, "mean_basin_volumes_Å3": {"Rb": 27.0, "Ag": 22.9, "Se": 8.6, "O": 17.0}}, "ground_state": {"method": "r²SCAN", "program": "our DFT code", "energy_above_hull_meV_per_atom": 19, "magnetic_order": "none"}, "notes_on_the_results": {"notes": ["The basins leave out 4% of the cell, where the density is under 0.001 electrons per bohr³."]}, "run_times": {"this_property": ["Our DFT code, r²SCAN single point with Bader charges (14 atoms, 196 k-points): 35 s on 4 vCPUs (Intel Xeon)."]}}